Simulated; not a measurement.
{"film": "organosilicate glass (SiCOH) with CH₂ as a quarter of its bridges", "guest": "Re", "charge": "0", "method": "Plane-wave PAW DFT in our DFT code, at Γ, in fixed periodic cells with one added atom of the guest. Many starts were proposed by a learned potential, and r²SCAN found every structure here, with a cutoff of 330 eV, coarse grids and a held total spin. Energies are single points at those structures, with a free spin and the program's search for lower electronic states, in r²SCAN, r²SCAN+rVV10 and PBEsol at 570 eV, and in HSE06 and DD-PBE0 at 510 eV. (The cutoffs are smooth, and the program's warnings quote their upper ends, 10% higher.) Another method may prefer another site, spin or path than r²SCAN's. DD-PBE0 is PBE0 with 1/ε∞ of exact exchange, here 0.44. A full shell with a wide gap was tested for a magnetic state only in r²SCAN. There is no spin–orbit coupling, and no thermal or zero-point term. A cell's highest filled and lowest empty Kohn–Sham levels are given where they lie at the guest, shifted for its images, which can put them outside the gap.", "cells": "The film is modelled by 5 periodic cells, with no surface, which were chosen from 12 for a low energy and a wide gap. Each was built from chosen groups, with no dangling bond, by Wooten, Winer and Weaire's bond switching on our own rough springs, at a chosen 1.75 g/cm³, so its chemistry is assumed, and a deposited film has more defects. The learned potential PET-MAD-S 1.6 then relaxed each, with or without a brief anneal, and kept whichever of 50 or more local disturbances lowered it, and r²SCAN+rVV10 relaxed it to zero stress. This record uses 3 of them.", "check_against_measurements": "This film and charge haven't been checked. In the method's main check, which it missed, singly charged ions' barriers in SiO₂ and As₂Se₃ were about a quarter too low. Six looser comparisons were from 56% too low to 31% too high, and four disputed or doubtful measurements were missed by factors of 2 to 9.", "known_errors": "Cells' barriers scatter by a median 21% of their mean. A missed chain leaves a barrier too high, and a missed site too low. Searched twice as hard from another seed, 11 barriers under 2.8 eV moved by a mean of 7% (37% at worst). Higher ones are usually too high: 11 moved by a mean of 12% (39% at worst), mostly downwards. The RPA, at r²SCAN's structures, differed from 113 full shells' barriers by a mean of 4%, and VASP's r²SCAN from 14 barriers by 1%. In cells four times as large, 9 barriers at charge +1 moved by a mean of 1.4%, and 3 other saddles weren't found again. Real films have rarer and deeper traps, and other defects, than a few small cells do.", "film_alone": {"atoms_in_a_cell": {"Si": 32, "C": 16, "O": 48, "H": 32}, "density_g_per_cm3": 1.85, "r²SCAN_permittivity_at_Γ_as_a_median_of_three_cells": {"static": 3.51, "optical": 2.25}, "gap_at_Γ_eV": {"r²SCAN": 5.6, "r²SCAN+rVV10": 5.43, "PBEsol": 5.04, "HSE06": 6.34, "DD-PBE0": 8.67}}, "definitions": "A cell's barrier is the highest top on the lowest chain of hops found that takes the guest from its lowest site to a site at least 10 Å away, and counts from the lowest site. The search, in r²SCAN, pulled the guest from the low sites in many directions, ran elastic bands between some of them, converged the saddles that mattered, and relaxed to both sides of each. The other methods were run only at the first site and r²SCAN's one or two highest tops, so they can miss their own highest. It's that atom's own barrier, with no field and no other defect. The charge is the whole cell's, and the barrier has no correction for its images. The film's strain energy is that of its atoms as they stand, with the guest taken away, over the untouched film. Its lasting change compares the last site with the first, each emptied and relaxed. Two of the film's atoms count as bonded up to 0.33 Å over their covalent radii's sum, unless both are Si, Ge, B or P and they share two or more N, O or C neighbours. A bond is listed as broken or made only if their distance also changes by over 0.5 Å, and a metal's contacts with metals, Si or Ge aren't listed.", "this_charge's_mean_energy_over_the_stablest_at_mid-gap_eV": {"r²SCAN": 0.0, "HSE06": 0.0}, "mean_barrier_eV": {"r²SCAN": 3.59, "r²SCAN+rVV10": 3.56, "PBEsol": 3.65, "HSE06": 3.45, "DD-PBE0": 3.28}, "methods_spread_percent_of_r²SCAN's": 10, "methods_agree_on_the_cells'_order": false, "rates": {"about": "log₁₀ of the rate a second of such a move, from each method's mean barrier, with an assumed prefactor of 10¹³ a second, no field, and the film and the charge unchanged. An error of 0.2 eV is 1.5 powers of ten at 400 °C.", "100 °C": {"r²SCAN": -35.5, "r²SCAN+rVV10": -35.1, "PBEsol": -36.3, "HSE06": -33.6, "DD-PBE0": -31.3, "r²SCAN's_slowest_and_fastest_cells": [-44.3, -21.0]}, "400 °C": {"r²SCAN": -13.9, "r²SCAN+rVV10": -13.7, "PBEsol": -14.3, "HSE06": -12.8, "DD-PBE0": -11.6, "r²SCAN's_slowest_and_fastest_cells": [-18.8, -5.9]}}, "by_cell": {"cell 1": {"search": "9 paths that a learned potential proposed, 505 pulls (200 of them drawing together atoms of the film that had lost a bond) and 21 bands met 320 sites and 59 converged saddles, in 29,240 force calls, of which the last 4,022 gained little or nothing.", "barrier_eV": {"r²SCAN": 2.52, "r²SCAN+rVV10": 2.49, "PBEsol": 2.45, "HSE06": 2.35, "DD-PBE0": 2.18}, "r²SCAN": {"lowest_site": {"film's_bonds_changed": {"broken": {"C–H": 3}}, "neighbours_Å": "H 1.62, H 1.63, H 1.64, C 1.85, C 2.12", "guest's_Bader_charge_e": 1.4, "cell's_moment_μB": 1.0, "guest's_Hirshfeld_moment_μB": 0.85, "highest_filled_level": {"over_the_film's_valence_edge_eV": 1.22, "share_on_the_guest": 0.52}, "lowest_empty_level": {"over_the_film's_valence_edge_eV": 3.27, "share_on_the_guest": 0.58}, "film's_strain_energy_eV": 12.6, "atoms_within_3.6_Å_of_the_guest_xyz": "H 0.08 -1.57 0.41; H -1.20 0.93 0.60; H -1.37 -0.76 0.47; C -0.24 0.17 -1.83; C 1.96 0.06 0.82; H 2.25 1.09 0.51; Si -0.02 1.90 -2.48; O 0.38 2.87 -1.23; Si -0.19 -1.11 -3.17; Si 3.24 -0.99 -0.01; H -2.67 1.80 1.13; Si 2.26 0.19 2.68"}, "highest_top": {"distance_from_the_lowest_site_Å": 2.9, "film's_bonds_changed_since_then": {"broken": {"C–H": 1}, "made": {"C–H": 3}}, "neighbours_Å": "H 1.63, C 1.91, H 1.98, O 2.57", "guest's_Bader_charge_e": 0.66, "cell's_moment_μB": 1.0, "guest's_Hirshfeld_moment_μB": 0.99, "highest_filled_level": {"over_the_film's_valence_edge_eV": 2.55, "share_on_the_guest": 0.62}, "lowest_empty_level": {"over_the_film's_valence_edge_eV": 3.86, "share_on_the_guest": 0.47}, "film's_strain_energy_eV": 6.09, "atoms_within_3.6_Å_of_the_guest_xyz": "H 1.59 0.08 0.35; C -0.52 -1.59 0.91; H 0.39 1.83 0.65; O -1.90 1.02 -1.40; Si 0.98 -2.39 -0.30; H -1.52 -2.03 0.77; C -0.49 2.58 0.52; H -1.21 2.31 1.31; Si 0.01 -1.54 2.69; Si -1.40 2.58 -1.07; H -2.12 -1.90 -1.34; H 2.06 -0.20 2.46; O 1.32 -2.33 -1.87; O 2.41 -2.46 0.51; O -1.07 -0.49 3.31; Si -2.31 0.09 -2.71"}, "hops": [{"top_eV": 2.52, "neighbours_at_the_top_Å": "H 1.63, C 1.91, H 1.98, O 2.57", "next_site_eV": 0.67, "neighbours_there_Å": "H 1.62, H 1.63, C 2.09, C 2.09", "guest_moves_Å": 3.6, "film's_largest_move_Å": 2.4, "lesser_sites_passed": 6}, {"top_eV": 2.34, "neighbours_at_the_top_Å": "H 1.63, H 1.77, C 1.99, O 2.22, O 2.38, O 2.75", "next_site_eV": 0.74, "neighbours_there_Å": "H 1.62, H 1.64, C 1.86, O 2.31, O 2.32, O 2.59", "guest_moves_Å": 2.4, "film's_largest_move_Å": 3.0, "lesser_sites_passed": 7}, {"top_eV": 2.31, "neighbours_at_the_top_Å": "H 1.63, H 1.70, C 1.95, H 2.20, O 2.27, O 2.48", "next_site_eV": 0.67, "neighbours_there_Å": "H 1.62, H 1.63, C 2.04, C 2.11", "guest_moves_Å": 3.2, "film's_largest_move_Å": 2.7, "lesser_sites_passed": 4}, {"top_eV": 2.28, "neighbours_at_the_top_Å": "H 1.65, C 2.01, H 2.22, O 2.59", "next_site_eV": 1.03, "neighbours_there_Å": "H 1.60, H 1.65, C 2.04, C 2.12, O 2.53", "guest_moves_Å": 1.5, "film's_largest_move_Å": 3.6, "lesser_sites_passed": 2}, {"top_eV": 1.93, "neighbours_at_the_top_Å": "H 1.64, H 2.00, C 2.02", "next_site_eV": 0.18, "neighbours_there_Å": "H 1.63, H 1.65, H 1.65, C 1.83, C 2.11", "guest_moves_Å": 3.6, "film's_largest_move_Å": 4.6, "lesser_sites_passed": 3}, {"top_eV": 1.87, "neighbours_at_the_top_Å": "H 1.63, C 1.95, O 2.60", "next_site_eV": 1.57, "neighbours_there_Å": "H 1.63, C 2.06, O 2.44", "guest_moves_Å": 1.7, "film's_largest_move_Å": 2.3, "lesser_sites_passed": 3}], "film's_bonds_changed_at_the_end": {"broken": {"C–H": 1}, "made": {"C–H": 3}}, "lasting_change_in_the_film_eV": 0.0}}, "cell 2": {"search": "653 pulls (233 of them drawing together atoms of the film that had lost a bond) and 29 bands met 445 sites and 35 converged saddles, in 37,572 force calls, of which the last 14,884 gained little or nothing.", "barrier_eV": {"r²SCAN": 4.02, "r²SCAN+rVV10": 3.99, "PBEsol": 4.36, "HSE06": 3.92, "DD-PBE0": 3.76}, "r²SCAN": {"lowest_site": {"film's_bonds_changed": {"broken": {"C–H": 3}}, "neighbours_Å": "H 1.62, H 1.64, H 1.64, C 1.86, C 2.16, O 2.55", "guest's_Bader_charge_e": 1.43, "cell's_moment_μB": 1.0, "guest's_Hirshfeld_moment_μB": 0.83, "highest_filled_level": {"over_the_film's_valence_edge_eV": 1.24, "share_on_the_guest": 0.5}, "lowest_empty_level": {"over_the_film's_valence_edge_eV": 3.24, "share_on_the_guest": 0.57}, "film's_strain_energy_eV": 12.28, "atoms_within_3.6_Å_of_the_guest_xyz": "H 1.04 0.09 -1.24; H -0.63 0.29 -1.49; H -1.58 -0.38 -0.23; C -0.20 1.67 0.77; C 1.64 -1.12 0.84; O 0.04 -2.38 -0.92; H 2.60 -0.59 0.80; Si 1.59 -2.55 -0.33; O -0.45 -1.27 2.73; Si -1.14 1.77 2.37; Si 1.16 -1.49 2.59; Si 0.58 3.17 -0.07; H -2.06 -1.03 -2.29; H 0.67 2.24 -2.32; H 2.22 2.06 -1.52; O -2.24 0.58 2.56; C 1.40 2.76 -1.69"}, "highest_top": {"distance_from_the_lowest_site_Å": 5.8, "film's_bonds_changed_since_then": {"broken": {"Si–C": 1, "C–H": 1}, "made": {"C–H": 3}}, "neighbours_Å": "H 1.60, C 1.92, O 2.23, O 2.27, Si 2.43, Si 2.56", "guest's_Bader_charge_e": 0.43, "cell's_moment_μB": 1.0, "guest's_Hirshfeld_moment_μB": 0.69, "highest_filled_level": {"over_the_film's_valence_edge_eV": 2.71, "share_on_the_guest": 0.48}, "lowest_empty_level": {"over_the_film's_valence_edge_eV": 4.05, "share_on_the_guest": 0.48}, "film's_strain_energy_eV": 8.61, "atoms_within_3.6_Å_of_the_guest_xyz": "H -0.47 -0.22 1.51; C -1.92 -0.14 0.01; O 0.46 1.84 1.16; O -0.41 -0.48 -2.18; Si -0.27 -2.27 0.83; H 2.15 0.33 -1.17; Si 0.77 -1.65 -1.80; Si -1.97 -0.05 -1.77; C 2.29 -0.77 -1.11; H 2.47 -1.04 -0.06; H -2.63 -0.18 0.84; Si 0.23 3.24 0.23; C 0.39 -3.16 -0.73; Si 0.78 1.58 2.78; O 0.63 -2.34 2.25; H 2.28 2.42 -0.82; O 0.18 0.21 3.42; O -1.26 3.17 -0.43; O -2.22 1.45 -2.34"}, "hops": [{"top_eV": 3.27, "top_is": "the highest point of a pull or a band, as no saddle converged", "neighbours_at_the_top_Å": "H 1.62, H 1.67, C 1.96, O 2.12, O 2.63", "next_site_eV": 0.97, "neighbours_there_Å": "H 1.62, C 2.05, C 2.20, O 2.28, Si 2.31", "guest_moves_Å": 4.2, "film's_largest_move_Å": 5.6, "lesser_sites_passed": 7}, {"top_eV": 2.49, "neighbours_at_the_top_Å": "H 1.96, C 2.16, Si 2.28, H 2.29, O 2.37", "next_site_eV": 1.08, "neighbours_there_Å": "H 1.60, C 2.04, O 2.21, C 2.23, Si 2.29", "guest_moves_Å": 0.2, "film's_largest_move_Å": 2.9}, {"top_eV": 3.43, "top_is": "the highest point of a pull or a band, as no saddle converged", "neighbours_at_the_top_Å": "H 1.91, O 2.11, C 2.22, Si 2.30", "next_site_eV": 0.97, "neighbours_there_Å": "H 1.62, C 2.05, C 2.21, O 2.28, Si 2.30", "guest_moves_Å": 0.2, "film's_largest_move_Å": 3.4, "lesser_sites_passed": 1}, {"top_eV": 2.23, "neighbours_at_the_top_Å": "H 1.69, H 1.72, C 1.90, C 2.24, O 2.26, Si 2.35", "next_site_eV": 1.03, "neighbours_there_Å": "H 1.64, H 1.65, H 1.67, C 1.81, C 2.21, O 2.31", "guest_moves_Å": 0.3, "film's_largest_move_Å": 3.0, "lesser_sites_passed": 2}, {"top_eV": 4.02, "top_is": "the highest point of a pull or a band, as no saddle converged", "neighbours_at_the_top_Å": "H 1.60, C 1.92, O 2.23, O 2.27, Si 2.43, Si 2.56", "next_site_eV": 0.75, "neighbours_there_Å": "H 1.62, H 1.63, C 2.02, C 2.12, O 2.61", "guest_moves_Å": 6.8, "film's_largest_move_Å": 3.0, "lesser_sites_passed": 7}, {"top_eV": 3.9, "top_is": "the highest point of a pull or a band, as no saddle converged", "neighbours_at_the_top_Å": "H 1.63, H 1.70, C 2.00, O 2.50", "next_site_eV": 3.19, "neighbours_there_Å": "H 1.63, H 1.63, C 2.05, O 2.25, H 2.26, Si 2.50", "guest_moves_Å": 2.0, "film's_largest_move_Å": 1.3}], "film's_bonds_changed_at_the_end": {"broken": {"C–H": 2}, "made": {"C–H": 3}}, "lasting_change_in_the_film_eV": -0.44}}, "cell 3": {"search": "6 paths that a learned potential proposed, 371 pulls (153 of them drawing together atoms of the film that had lost a bond) and 18 bands met 295 sites and 35 converged saddles, in 24,401 force calls, of which the last 7,727 gained little or nothing.", "barrier_eV": {"r²SCAN+rVV10": 4.2, "PBEsol": 4.14, "HSE06": 4.08, "DD-PBE0": 3.89}, "r²SCAN": {"lowest_site": {"film's_bonds_changed": {"broken": {"C–H": 3}}, "neighbours_Å": "H 1.64, H 1.65, H 1.66, C 1.82, C 2.08", "guest's_Bader_charge_e": 1.36, "cell's_moment_μB": 1.0, "guest's_Hirshfeld_moment_μB": 0.76, "highest_filled_level": {"over_the_film's_valence_edge_eV": 1.78, "share_on_the_guest": 0.42}, "lowest_empty_level": {"over_the_film's_valence_edge_eV": 3.42, "share_on_the_guest": 0.52}, "film's_strain_energy_eV": 12.22, "atoms_within_3.6_Å_of_the_guest_xyz": "H 0.32 -1.41 -0.77; H 1.58 -0.48 -0.04; H 1.12 1.09 0.53; C -0.85 -0.36 1.57; C -1.30 0.43 -1.57; H -0.60 0.61 -2.41; H 1.33 2.31 -0.97; Si -2.03 1.05 1.95; C -2.10 2.38 0.64; H -1.16 2.94 0.75; Si -2.22 2.05 -1.21; Si -0.51 -1.65 2.85; H -0.98 -2.69 -1.74; Si -2.43 -0.89 -2.22; H 0.64 -3.14 1.32; H 1.73 -2.17 2.28"}, "highest_top": {"distance_from_the_lowest_site_Å": 4.7, "film's_bonds_changed_since_then": {"broken": {"C–H": 2}, "made": {"C–H": 4}}, "neighbours_Å": "H 1.65, O 2.14, C 2.16, O 2.27", "guest's_Bader_charge_e": 0.76, "cell's_moment_μB": 1.0, "guest's_Hirshfeld_moment_μB": 0.86, "highest_filled_level": {"over_the_film's_valence_edge_eV": 2.55, "share_on_the_guest": 0.64}, "lowest_empty_level": {"over_the_film's_valence_edge_eV": 4.08, "share_on_the_guest": 0.5}, "film's_strain_energy_eV": 6.73, "atoms_within_3.6_Å_of_the_guest_xyz": "H 0.79 1.45 0.13; O -0.19 0.51 -2.07; C 0.82 -1.75 -0.96; O -1.12 -1.71 0.99; Si 0.09 -1.14 -2.49; Si 0.09 -2.72 0.41; H -1.55 0.41 2.28; H 1.92 -1.79 -0.95; Si -2.56 -0.91 0.66; O -2.83 -1.17 -0.94; C -2.59 0.36 1.92; H 1.16 -1.97 2.46; Si -0.97 1.89 -2.61"}, "hops": [{"top_eV": 3.77, "neighbours_at_the_top_Å": "H 1.66, C 1.89, C 2.13, Si 2.27", "next_site_eV": 0.97, "neighbours_there_Å": "C 1.85, O 2.23, Si 2.35, Si 2.35", "guest_moves_Å": 4.2, "film's_largest_move_Å": 3.1, "lesser_sites_passed": 9}, {"top_eV": 2.28, "top_is": "the highest point of a pull or a band, as no saddle converged", "neighbours_at_the_top_Å": "H 1.71, C 2.11, H 2.23, O 2.28", "next_site_eV": 0.52, "neighbours_there_Å": "H 1.64, H 1.64, C 2.04, C 2.07, O 2.44", "guest_moves_Å": 1.4, "film's_largest_move_Å": 2.4, "lesser_sites_passed": 3}, {"top_eV": 2.1, "neighbours_at_the_top_Å": "H 1.68, H 1.68, C 1.78, C 2.22, O 2.37, Si 2.54", "next_site_eV": 0.8, "neighbours_there_Å": "H 1.64, C 1.86, C 2.23, O 2.36, Si 2.44", "guest_moves_Å": 0.9, "film's_largest_move_Å": 2.0}, {"top_is": "the highest point of a pull or a band, as no saddle converged", "neighbours_at_the_top_Å": "H 1.65, O 2.14, C 2.16, O 2.27", "next_site_eV": 1.31, "neighbours_there_Å": "H 1.60, H 1.61, C 2.16, C 2.23, O 2.34, O 2.55", "guest_moves_Å": 5.3, "film's_largest_move_Å": 6.5, "lesser_sites_passed": 4}, {"top_eV": 3.01, "top_is": "the highest point of a pull or a band, as no saddle converged", "neighbours_at_the_top_Å": "H 1.62, O 2.20, C 2.23, H 2.25, O 2.33", "next_site_eV": 1.36, "neighbours_there_Å": "H 1.62, C 1.84, Si 2.33, O 2.48", "guest_moves_Å": 0.8, "film's_largest_move_Å": 2.1, "lesser_sites_passed": 1}, {"top_eV": 3.2, "top_is": "the highest point of a pull or a band, as no saddle converged", "neighbours_at_the_top_Å": "H 1.67, C 1.79, Si 2.30, O 2.32, Si 2.33", "next_site_eV": 2.18, "neighbours_there_Å": "H 1.63, C 1.72, O 2.36, Si 2.38, Si 2.41", "guest_moves_Å": 1.2, "film's_largest_move_Å": 2.0}], "film's_bonds_changed_at_the_end": {"broken": {"Si–C": 2, "C–H": 3}, "made": {"C–H": 5}}, "lasting_change_in_the_film_eV": -3.58}}}, "doubts": ["Some of these results are doubtful; see the notes after them."], "notes_on_the_results": {"doubts": ["The highest top in cell 2 is the highest point of a pull or a band, as no saddle converged, so it's rough.", "At the highest top in cell 3, the state in DD-PBE0 has a moment of about 3 μB, but the structure was found with 1.", "The highest top in cell 3 is the highest point of a pull or a band, as no saddle converged, so it's rough."]}, "run_times": ["further relaxations at one charge, in r²SCAN at the searches' cutoff, in our DFT code, 3 runs (129 atoms): 194 to 204 s each on one H100.", "a stretch of the search for hops, in r²SCAN at the searches' cutoff, in our DFT code, 10 runs (129 atoms): 790 to 4,255 s each on one H100.", "searches for saddles and their ends with a learned potential, and not DFT, 6 runs (129 atoms): 373 to 854 s each on one shared H100.", "saddles from proposed paths, in r²SCAN at the searches' cutoff, in our DFT code, 2 runs (129 atoms): 965 to 1,405 s each on one H100.", "single points in r²SCAN, with the search for lower states, in our DFT code, 11 runs (128 to 129 atoms): 96 to 1,323 s each on 8 vCPUs (AMD EPYC 9755).", "single points in r²SCAN, then r²SCAN+rVV10, then PBEsol, with the search for lower states, in our DFT code, 8 runs (129 atoms): 161 to 683 s each on 8 vCPUs (AMD EPYC 9755).", "single points in HSE06, then DD-PBE0, with the search for lower states, in our DFT code, 8 runs (129 atoms): 25 to 112 s each on one H100.", "relaxations of the film with the guest taken out, in r²SCAN at the searches' cutoff, in our DFT code, 3 runs (128 atoms): 544 to 734 s each on 4 vCPUs (AMD EPYC 9755).", "bands that could complete a lower chain, in r²SCAN at the searches' cutoff, in our DFT code, 2 runs (129 atoms): 30 to 274 s each on one H100."]}